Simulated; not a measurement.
{"fragment": "Rh(C2H4)2Cp", "formula": "RhC9H13", "abbreviations": {"Cp": "cyclopentadienyl, C5H5"}, "face": "Rh(100)", "about": "Part of a network of reactions for the thermal atomic layer deposition of Rh on itself. The slab was cut from the crystal at rev-vdW-DF2's lattice (a = 3.811 Å), and is 7.6 Å thick, with its lowest 60% of atoms held. In rev-vdW-DF2 its surface energy is 14% above that of the lowest face that was tried, (111). In rev-vdW-DF2's tests of this slab with Cl, CO and an adatom, a finer k-mesh than the energies' moved an energy of adsorption by up to 0.01 eV (0.6%), a wider cell (where the site was the same) by 0.007 eV (0.4%), and more held layers by 0.02 eV (1.1%), where the percentages are of those energies' mean size.", "method": "Plane-wave PAW DFT. rev-vdW-DF2 made the structures and vibrations, from starts that learned potentials proposed, and r²SCAN+rVV10, optB88-vdW and RPBE are single points on those structures. optB88-vdW is close kin to rev-vdW-DF2, so their agreement shows little, and RPBE has no dispersion, so it binds large fragments too weakly. A star marks what is adsorbed. Each fragment is alone in its cell on a clean face, where a film that grows is crowded and rough. Energies are electronic, with no zero-point energy unless they say so. The slab is Rh125, with its lowest 75 atoms held, in a cell of 1.82 nm² by 25 Å, with a dipole correction. Its k-mesh is 2×2 shifted for structures and 3×3 shifted for energies, which are extrapolated from a Gaussian smearing of 0.2 eV. Each energy had a search for lower electronic states. rev-vdW-DF2's also tested for a magnet, and the other methods have spin only where it found one. Free molecules and solids were relaxed in rev-vdW-DF2 too, in cells and meshes of their own, and each method has one cutoff for them and the slab. Atoms count as bonded within 1.22 times the sum of their covalent radii plus 0.1 Å, and hollows of different stacking aren't told apart. Wavenumbers are with the slab held still, so by the reduced mass the stretch of a bond to one of its atoms is too low, by up to about half where that atom is much the lighter.", "search": "The learned potential PET-MAD relaxed 112 starts, which were made by bringing the free molecule down onto the face, so a form that lies behind a barrier isn't among them. It then tried 96 changes to the lowest. Another learned potential relaxed 144 more starts. DFT relaxed 4 of the proposed structures.", "known_errors": ["Against 9 binding energies of H, O and small molecules on Ru, Rh and Ir, derived from measurements, the mean absolute error was 0.33 eV (29% of the mean size) in rev-vdW-DF2, 0.49 (43%) in r²SCAN+rVV10, 0.33 (29%) in optB88-vdW and 0.29 (25%) in RPBE. In rev-vdW-DF2, all of them were too strong. RPBE's error is mostly that of NH₃ and two alkanes, which it binds too weakly or not at all. In rev-vdW-DF2, 7 differences between them of over 0.2 eV (0.61 on average) were 25% off, and 100% had the right sign. So rev-vdW-DF2 missed our pass mark (0.2 eV and 25%, with differences under 50% off and 85% right in sign). Trends between faces are barely tested. No measured case had a halogen, a precursor or a large ligand, or was on Mo or a compound.", "In all 26 whole reactions that were checked against tabulated enthalpies (of metal halides, carbonyls and RuO₄), all four methods put the way from the gaseous precursor to the film too far uphill, by a mean 1.6 to 1.9 eV a molecule (47% to 57% of the mean size). Their spread doesn't show this error, and how it's shared among the steps is unknown.", "A random 75 early fragments were searched again, about three times as hard and from another seed. In rev-vdW-DF2 that found a state over 0.1 eV lower (3% of a mean formation energy) in 6 of them, by at most 0.8 eV. The larger ones among them had had about 50 to 65 starts on PET-MAD, where later ones have 112."], "first_starts_that_became_something_else_on_PET-MAD": {"Rh(cyclo[CCHCHCHCH])(C2H4)2* + H*": 3}, "adsorption_energy_eV": {"reaction": "Rh(C2H4)2Cp(g) → Rh(C2H4)2(Cp)*", "rev-vdW-DF2": -3.41, "r²SCAN+rVV10": -4.07, "optB88-vdW": -3.25, "RPBE": -0.74, "range": "3.33 eV, 116% of their mean size (0.82 eV without RPBE)", "signs": "agree"}, "formation_energy_eV": {"reaction": "Rh(solid) + 9 CH4(g) → Rh(C2H4)2(Cp)* + 11.5 H2(g)", "rev-vdW-DF2": 6.99, "r²SCAN+rVV10": 7.44, "optB88-vdW": 7.11, "RPBE": 10.61, "range": "3.62 eV, 45% of their mean size (0.45 eV without RPBE)", "signs": "agree"}, "desorption": {"about": "Whole, by detailed balance with an ideal gas, assuming that every collision sticks with no barrier, on 15 sites a nm². It may react sooner. The adsorbate's atoms vibrate harmonically on a rigid slab, with imaginary modes and those under 50 cm⁻¹ raised to that, which understates the entropy of what is loosely bound.", "°C": [200, 300, 400], "rev-vdW-DF2_zero_point_change_on_adsorbing_eV": -0.18, "free_energy_of_adsorption_at_10_Pa_eV": {"rev-vdW-DF2": [-2.14, -1.85, -1.57], "r²SCAN+rVV10": [-2.8, -2.52, -2.23], "optB88-vdW": [-1.98, -1.69, -1.4], "RPBE": [0.52, 0.81, 1.1]}, "log10_rate_constant_per_s": {"rev-vdW-DF2": [-19.1, -12.6, -8.1], "r²SCAN+rVV10": [-26.1, -18.4, -13.0], "optB88-vdW": [-17.3, -11.2, -6.9], "RPBE": [9.3, 10.8, 11.9], "range": [35.4, 29.2, 24.9], "range_without_RPBE": [8.8, 7.2, 6.1]}}, "in_rev-vdW-DF2": {"bonded": "Rh to 4 Rh; C to 2 Rh (×2); H to 1 Rh; C to 1 Rh (×4)", "bonds_to_the_slab_Å": {"Rh1–Rh(s)": [2.6, 2.61, 2.68, 2.77], "C8–Rh(s)": [2.13, 2.44], "H9–Rh(s)": [1.88], "C14–Rh(s)": [2.25], "C16–Rh(s)": [2.33, 2.42], "C18–Rh(s)": [2.11], "C20–Rh(s)": [2.16], "C22–Rh(s)": [2.24]}, "own_bonds_Å": {"Rh1–C2": 2.19, "Rh1–C5": 2.16, "C2–C5": 1.4, "C8–H9": 1.16, "Rh1–C11": 2.12, "C8–C11": 1.48, "Rh1–C14": 2.27, "Rh1–H15": 1.9, "C14–H15": 1.15, "C14–C16": 1.49, "C16–C18": 1.46, "C18–C20": 1.47, "C14–C22": 1.48, "C20–C22": 1.44}, "bader_charge_e": -0.3, "bader_charges_e": {"Rh1": 0.27, "C2": -0.1, "C5": -0.1, "C8": -0.16, "C11": -0.07, "C14": -0.17, "C16": -0.14, "C18": -0.09, "C20": -0.08, "C22": -0.1}, "work_function_eV": {"clean": 5.37, "with_it": 4.53}, "d_band_centre_of_the_bonded_atoms_when_clean_eV": -1.69, "largest_move_of_a_slab_atom_Å": 0.17, "wavenumbers_cm-1": "49 67 83 94 112 124 128 153 167 177 193 230 251 328 344 368 386 430 461 537 568 577 637 734 746 751 754 770 793 837 872 880 882 897 915 928 933 964 983 997 1025 1042 1098 1146 1153 1175 1178 1208 1222 1269 1309 1321 1324 1392 1408 1478 2259 2441 2936 2942 2973 3010 3011 3052 3064 3073 3074 3096 3100", "structure_Å": "Rh1 0.00 0.00 1.90; C2 1.67 0.93 2.96; H3 2.32 0.15 3.36; H4 2.20 1.68 2.36; C5 0.46 1.27 3.59; H6 0.03 2.26 3.42; H7 0.15 0.77 4.51; C8 1.46 -2.50 1.90; H9 1.27 -3.65 1.89; H10 2.52 -2.37 2.19; C11 0.50 -1.85 2.81; H12 0.92 -1.58 3.80; H13 -0.45 -2.40 2.92; C14 -2.25 -0.26 2.04; H15 -1.55 -0.31 2.95; C16 -2.99 1.03 1.97; H17 -2.56 1.93 2.44; C18 -4.41 0.75 2.08; H19 -5.11 1.43 2.58; C20 -4.58 -0.71 2.13; H21 -5.45 -1.18 2.57; C22 -3.27 -1.33 2.09; H23 -3.07 -2.32 2.48; Rh(s) -1.56 -1.30 0.16; Rh(s) -1.54 1.41 0.07; Rh(s) 1.24 -1.42 0.09; Rh(s) 1.19 1.36 0.02; Rh(s) 1.15 -4.07 0.06; Rh(s) -4.28 1.37 0.07; Rh(s) -4.31 -1.38 0.10"}, "doubts": ["Some of these results are doubtful; see the notes after them."], "notes_on_the_results": {"doubts": ["It has a ring that lies on the slab, and holds its Rh by only one carbon, so it's well on the way to splitting.", "In DFT 3 of its 4 starts didn't stay whole, and the lowest of those became Rh(C2H4)(Cp)* + C2H4*, so this minimum may be a high and short-lived one, whose energy is no guide to how strongly the face binds it."]}, "run_times": ["a search for a fragment's poses with the learned potential PET-MAD (148 atoms): 2,364 s on 16 vCPUs (Intel Xeon).", "relaxations with a learned potential, and not DFT (148 atoms): 30 s on one shared H100.", "rev-vdW-DF2 relaxation of a slab, 5 runs (125 to 148 atoms): 209 to 2,143 s each on 16 vCPUs (AMD EPYC, Intel Xeon).", "a run of the DFT code that needed more memory, 2 runs (125 to 148 atoms): 568 to 912 s each on 16 vCPUs (Intel Xeon).", "rev-vdW-DF2 single point on a slab, with a search for lower electronic states, 2 runs (125 to 148 atoms): 399 to 1,073 s each on 32 vCPUs (AMD EPYC, Intel Xeon).", "r²SCAN+rVV10 single point on a slab, with a search for lower electronic states, 2 runs (125 to 148 atoms): 448 to 561 s each on 16 vCPUs (AMD EPYC, Intel Xeon).", "optB88-vdW single point on a slab, with a search for lower electronic states, 2 runs (125 to 148 atoms): 151 to 300 s each on 16 vCPUs (AMD EPYC, Intel Xeon).", "RPBE single point on a slab, with a search for lower electronic states, 2 runs (125 to 148 atoms): 285 to 585 s each on 16 vCPUs (Intel Xeon).", "rev-vdW-DF2 single point on a slab, with a search for lower electronic states (125 atoms): 210 s on 16 vCPUs (Intel Xeon).", "rev-vdW-DF2 force constants of an adsorbate by finite differences in the DFT code, 4 runs (148 atoms): 1,438 to 4,625 s each on 16 vCPUs (AMD EPYC, Intel Xeon)."]}